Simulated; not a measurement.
{"formula": "SrMoON2", "space_group": "P1", "property": "quasiparticle band gap", "method": {"name": "G₀W₀ from r²SCAN, without phonons or spin–orbit coupling, but for the values that name the coupling", "program": "dft", "known_error": "In our tests on 47 oxides of early transition metals, G₀W₀ from r²SCAN was nearly always too wide: by 0.3 eV on average against ten band gaps, and by 1.2 against 37 edges of absorption. With Ti, V or Cr that is probably partly because our basis is incomplete."}, "notes": ["For the gap with spin–orbit coupling, each band edge is moved as the coupling moves it in r²SCAN.", "The DFT code gives the quasiparticle levels, and our own scripts extrapolate them in plane waves and k-points and interpolate them onto a denser mesh of k-points.", "Coordinates of k are in the reciprocal axes of the conventional cell."], "values": {"band_gap_eV": 1.84, "gap_type": "direct, or nearly so", "valence_top_at": "Γ", "conduction_bottom_at": "Γ", "least_direct_gap_eV": 1.84, "numerical_error_eV": 0.06, "quasiparticle_weight_at_valence_top": 0.73, "quasiparticle_weight_at_conduction_bottom": 0.75, "gap_between_the_same_states_in_r²SCAN_eV": 1.12, "gap_between_the_same_states_with_bare_exchange_eV": 7.9, "band_gap_with_spin_orbit_eV": 1.83, "least_direct_gap_with_spin_orbit_eV": 1.83}, "structure": {"cell": {"a": 5.609, "b": 5.685, "c": 9.839, "alpha": 75.33, "beta": 74, "gamma": 61.17}, "sites": [["Sr", "1a", 0, 0, 0], ["Sr", "1a", 0.228, 0.2841, 0.2435], ["Sr", "1a", 0.4872, 0.5437, 0.4799], ["Sr", "1a", 0.7428, 0.7708, 0.7432], ["Mo", "1a", 0.1072, 0.1617, 0.6083], ["Mo", "1a", 0.3952, 0.3865, 0.8533], ["Mo", "1a", 0.6302, 0.6259, 0.103], ["Mo", "1a", 0.8351, 0.9329, 0.367], ["O", "1a", 0.2409, 0.7508, 0.2723], ["O", "1a", 0.2714, 0.1744, 0.7846], ["O", "1a", 0.4901, 0.0067, 0.0406], ["O", "1a", 0.775, 0.7118, 0.2703], ["N", "1a", 0.0112, 0.4991, 0.5287], ["N", "1a", 0.2674, 0.6978, 0.7444], ["N", "1a", 0.468, 0.5324, 0.0038], ["N", "1a", 0.5165, 1.0069, 0.5044], ["N", "1a", 0.7382, 0.2445, 0.2459], ["N", "1a", 0.7605, 0.2203, 0.7693], ["N", "1a", 0.9718, 0.5125, 0.0023], ["N", "1a", 0.9976, 0.0334, 0.498]], "relaxed_in": "r²SCAN", "starting_structure": "a calculated one from the Open Quantum Materials Database"}, "ground_state": {"method": "r²SCAN", "program": "dft", "energy_above_hull_meV_per_atom": 0, "band_gap_eV": 1.12, "magnetic_order": "none"}, "notes_on_the_results": {"notes": ["Other k-points, in another valley or along a flat band, lie so near an edge in energy that whether the gap is direct is too close to tell. Taken at face value, the valence band is 0.06 eV lower at the zone-boundary point k = (0.5, 0.5, 0) than at Γ, and the conduction band is 0.01 eV higher at a point near k = (0, 0.19, −0.14) than at Γ.", "On 24 k-points, with the screening and the empty bands cut off at 100 eV, G₀W₀'s gap is an unconverged 1.74 eV. Extrapolating the mesh, from 12 and 24 points, changes that by −0.01 eV. Extrapolating the basis, by runs with harder PAW files and cutoffs of up to 260 eV on a coarser mesh, and by a remainder that is fitted to higher cutoffs in small cells, changes it by +0.10 eV. The numerical error is about ±0.06 eV, mostly from the basis.", "Spin–orbit coupling changes r²SCAN's gap by under 0.02 eV."]}, "run_times": {"this_property": ["G₀W₀@r²SCAN quasiparticle energies with their ground state, 4 runs (20 atoms): from 24 s (4 k-points, 674 bands, 100 eV screening cutoff) to 95 s (12 k-points, 674 bands, 100 eV screening cutoff) on 4 vCPUs (Intel Xeon), summing to 5.0 min.", "G₀W₀@r²SCAN quasiparticle energies with their ground state, 2 runs (20 atoms): 75 s (24 k-points, 674 bands, 100 eV screening cutoff) and 97 s (4 k-points, 2,569 bands, 260 eV screening cutoff) on 16 vCPUs (Intel Xeon).", "r²SCAN single point with band energies, 2 runs (20 atoms, 32 k-points): 19 s (bands at 2 k-points) and 23 s (bands at 15 k-points) on 4 vCPUs (Intel Xeon).", "r²SCAN+SOC single point with band energies (20 atoms, 32 k-points, with a search for the band edges over many further k-points): 26 s on 16 vCPUs (Intel Xeon).", "Together these used 75 vCPU-minutes."]}}